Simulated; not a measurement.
{"formula": "La2PS", "space_group": "R-3m", "property": "relaxed structure and formation energy", "method": {"name": "r²SCAN+rVV10", "program": "dft"}, "notes": ["A learned potential took the relaxation's first steps, and DFT finished it. No distortion of lower symmetry was looked for, except any that an order of spins or orbitals brings, so the crystal may be unstable against one.", "The hull is built from a list of measured and predicted phases of these elements, in the same method. Most of those were relaxed by a learned potential and then loosely by DFT, which in a few left the potential's cell as it was.", "The states at the Fermi level are averaged over about 0.1 eV.", "The formation energy is relative to double hcp La, black P (measured enthalpies usually start from red P or else from white P, which lies higher) and orthorhombic S₈.", "Our list of phases has no other structure of this formula, so none was compared."], "values": {"formation_energy_eV_per_atom": -2.199, "energy_above_hull_meV_per_atom": 0, "cohesive_energy_eV_per_atom": 5.97, "band_gap_eV": 0.0, "states_at_fermi_level_per_eV_per_atom": 0.36, "unenhanced_sommerfeld_coefficient_mJ_per_K2_per_mol_of_atoms": 0.86, "density_g_per_cm3": 5.35, "volume_Å3_per_atom": 26.46, "magnetic_order": "none", "dimensions_of_bonding": 3, "is_polar": false, "nearest_neighbours_Å": {"La–P": 2.96, "La–S": 3.0}, "neighbours": {"La": "3 P at 2.96 Å and 3 S at 3.00 Å [LaP₃S₃ octahedron]", "P": "6 La at 2.96 Å", "S": "6 La at 3.00 Å"}, "lowest_mixture_of_other_formulas": [{"formula": "La3P2S", "space_group": "Immm", "share_of_atoms": 0.5, "formation_energy_eV_per_atom": -2.094, "structure_is_from": "Alexandria"}, {"formula": "La3PS2", "space_group": "Immm", "share_of_atoms": 0.5, "formation_energy_eV_per_atom": -2.296, "structure_is_from": "Alexandria"}], "energy_above_that_mixture_meV_per_atom": -4}, "structure": {"cell": {"a": 4.217, "c": 20.619}, "sites": [["La", "6c", 0, 0, 0.2517], ["P", "3a", 0, 0, 0], ["S", "3b", 0, 0, 0.5]], "relaxed_in": "r²SCAN+rVV10", "before_relaxation": {"source": "a calculated one from the Alexandria database", "space_group": "R-3m", "cell": {"a": 4.218, "c": 20.696}, "sites": [["La", "6c", 0, 0, 0.252], ["P", "3a", 0, 0, 0], ["S", "3b", 0, 0, 0.5]]}}, "notes_on_the_results": {"notes": ["Through its 3 P and 3 S, La shares edges with 12 La, and corners with 6 La (La–P/S–La 180°).", "The relaxed crystal is itself among the listed phases, one built by analogy with a form of Y₂PS.", "No lower state came from starting with parallel spins. The first, coarse run had moments, which died in the relaxation."], "on_the_method": {"known_error": "On compounds with a large volume per atom in our tests, it missed measured formation enthalpies by 0.06 eV per atom and volumes by 1.7% on average. Its competing phases and elements may have used any of our builds. Put on one zero, their energies agreed within 0.13 meV per atom in nine of ten, but about one magnetic run in fifty ended in another state."}}, "run_times": {"relaxation_and_ground_state": ["The learned potential PET-MAD, first guess at the structure, which DFT may not use (4 atoms): 12 s on 4 vCPUs (Intel Xeon).", "r²SCAN+rVV10 single point, 4 runs (4 atoms): from 4 s (108 k-points, spin-polarised) to 9 s (338 k-points, spin-polarised, light settings) on 4 vCPUs (AMD EPYC), summing to 24 s.", "r²SCAN+rVV10 relaxation, 2 runs (4 atoms, 4 steps): 9 s (2,048 k-points) and 11 s (392 k-points, spin-polarised) on 16 vCPUs (AMD EPYC).", "r²SCAN+rVV10 single point with band energies (4 atoms, 500 k-points, bands at 213 k-points): 14 s on 4 vCPUs (AMD EPYC).", "Together these used 8.7 vCPU-minutes."]}}